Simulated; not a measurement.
{"formula": "RhPd2Sb6", "space_group": "P-31m", "property": "plasma frequency and Fermi velocity", "method": {"name": "r²SCAN", "program": "The DFT code and BoltzTraP2 26.3.1", "known_error": "In our tests on 28 metals, its plasma frequencies missed the measured ones by 13% in the median and were mostly too high, most of all in the magnets Fe and FeSn, at 1.7 and 2.6 times the measured."}, "notes": ["BoltzTraP2 interpolated the bands from 2387 irreducible k-points. The sums over the Fermi surface are at 300 K, without spin–orbit coupling. The plasma frequency is Drude's, unscreened. All electrons are taken to have one mean free path λ, which isn't calculated. Correlations that make electrons heavier are left out."], "values": {"plasma_frequency_eV": 3.8, "rms_fermi_velocity_1e5_m_per_s": 5.86, "resistivity_times_mean_free_path_1e-16_ohm_m2": 20.6, "lowest_plasma_frequency_eV": 3.63, "highest_plasma_frequency_eV": 4.11, "resistivity_times_mean_free_path_along_best_axis_1e-16_ohm_m2": 17.6, "resistivity_times_mean_free_path_along_worst_axis_1e-16_ohm_m2": 22.5}, "structure": {"cell": {"a": 6.827, "c": 5.236}, "sites": [["Rh", "1a", 0, 0, 0], ["Pd", "2d", "1/3", "2/3", 0.5], ["Sb", "6k", 0.3534, 0, 0.2172]], "relaxed_in": "r²SCAN", "starting_structure": "a calculated one from the Alexandria database"}, "ground_state": {"method": "r²SCAN", "program": "dft", "energy_above_hull_meV_per_atom": 88, "magnetic_order": "none"}, "notes_on_the_results": {"notes": ["The plasma frequency is 3.63 eV in the ab plane and 4.11 along c, with a root mean square of 3.80. On their own k-mesh, these sums have 0.38 states per eV and atom at the Fermi level.", "The resistivity times λ is 22.5 × 10⁻¹⁶ Ω m² in the ab plane and 17.6 along c, with a harmonic mean of 20.6."]}, "run_times": {"this_property": ["r²SCAN single point with band energies (9 atoms, 288 k-points, bands at 56 k-points): 17 s on 4 vCPUs (AMD EPYC).", "r²SCAN single point with band energies, 9 runs (9 atoms, 288 k-points): from 10 s (bands at 146 k-points) to 38 s (bands at 1,193 k-points) on 16 vCPUs (AMD EPYC), summing to 2.9 min.", "BoltzTraP2, band interpolation and Boltzmann transport, 5 runs (9 atoms, 4 bands): from 3 s (56 irreducible k-points) to 43 s (2,387 irreducible k-points) on 4 vCPUs (AMD EPYC), summing to 62 s.", "Together these used 52 vCPU-minutes."]}}